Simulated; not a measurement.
{"material": "P6₃mc Ru₇B₃(0001) on P6₃/mmc La(0001)", "family": "joints between two conductors", "design": {"substrate": "La", "film": "Ru7B3", "fit": 1}, "method": "One abrupt interface between two stoichiometric slabs in vacuum, at 0 K, with the film strained to the substrate. Indices are on the axes of each space group's standard setting. Each crystal was relaxed beforehand in r²SCAN+rVV10 in VASP. The learned potential PET-MAD ranked its faces and endings, and with D3 chose the arrangement, and but for magnetic metals and some other magnets set the film's thinning and inner displacements and each slab's far face, which DFT holds as they are. r²SCAN+rVV10 in our DFT code (PAW, 480 eV, dipole correction) relaxed up to 6 Å on each side of the interface, and the same atoms of each slab alone, for up to three pairs of endings. The values are those of the pair with the highest work of separation less the cost of its two cuts, which is the potential's less what the bare slabs gain in DFT.", "check_against_measurements": {"summary": "The works were compared with published values for 30 pairs. The 6 pairs of solid elements, whose values rest on estimated surface energies, were 0.27 J/m² off (root mean square), but the 24 of a metal on a carbide, nitride or boride, mostly measured as liquid drops and then raised by 28% (the median by which the solid metals' calculated surface energies exceed their liquids' measured surface tensions), were 1.3 J/m² too high on average, and their differences hardly beat predicting none (1.15 against 1.26 J/m²). The work functions of 41 faces, nearly all of elements, were 0.31 eV off, and 0.11 eV too low on average. Works between other compounds, and the distance, are unchecked. About a fifth of the library was added after this comparison: most of its magnets, ordered alloys and semimetals, every crystal of over 24 atoms, and those with Pr, Nd or a noble gas.", "properties": {"work of separation": {"bar": "missed, with an error in a change of 1.18 J/m², against a bar of 0.45 and 1.44 for predicting no change", "least_change_taken_as_resolved": "1.45 J/m²"}, "contact potential": {"bar": "missed, with an error in a change of 0.41 eV, against a bar of 0.30 and 0.82 for predicting no change", "least_change_taken_as_resolved": "0.45 eV"}}}, "warnings": ["Nothing tests how far the two crystals would react in time, or whether this interface could be grown. Other faces, endings or oxygen contents can give very different values."], "caution": "Some of these results are doubtful; see the notes after them.", "substrate": {"formula": "La", "space_group": "P6_3/mmc", "lattice_lengths_A": [3.75, 3.75, 11.956], "face": "(0001)", "cells_in_the_ending": 1, "outer_planes_before_relaxing": "La, La at 3.0 Å", "bare_work_function_eV": 3.42}, "film": {"formula": "Ru7B3", "space_group": "P6_3mc", "lattice_lengths_A": [7.454, 7.454, 4.7], "face": "(0001)", "cells_in_the_ending": 1, "outer_planes_before_relaxing": "Ru₄, Ru₃ at 0.8 Å, B₃ at 1.2 Å, Ru₄ at 2.4 Å", "on_the_relaxed_bare_face": "each element's outermost atom lies at a depth of 0.0 Å for Ru and 1.0 Å for B", "note": "The lattice lengths are the unstrained crystal's, and the bare levels the strained film's.", "bare_work_function_eV": 4.69}, "fit": "1 cell of Ru₇B₃(0001) on 4 of La(0001), with [2-1-10] along [11-20], in 48.7 Å² and 66 atoms; the film is strained by +0.6% and +0.6% in the plane and −0.5% along its normal", "values": {"work_of_separation_J_per_m2": 4.04, "shortest_distance_across_A": 2.64, "contact_potential_eV": 1.27}, "standard_errors": {}, "definitions": {"work_of_separation_J_per_m2": "The energy to part the interface into two relaxed slabs, with the film still strained.", "shortest_distance_across_A": "The shortest distance between an atom of the substrate and one of the film.", "contact_potential_eV": "The film's work function less the substrate's, on the bare faces that join."}, "search": ["the learned potential PET-MAD, with D3's dispersion, relaxed 32 placings of 2 pairs of endings, and has a work of separation of 4.51 J/m² for this one", "La ends, before relaxing and in one cell of its face, in La, La at 3.0 Å", "Ru₇B₃ ends, before relaxing and in one cell of its face, in Ru₄, Ru₃ at 0.8 Å, B₃ at 1.2 Å, Ru₄ at 2.4 Å"], "other_endings": ["in the same DFT with Ru₇B₃ ending in Ru₃, B₃ at 0.4 Å, Ru₄ at 1.5 Å, Ru₃ at 2.3 Å, which ranks 0.62 J/m² behind: contact potential +1.72 eV and work of separation 3.72 J/m², with a bare work function of 5.14 eV for Ru₇B₃ and B–La nearest across (its joined cell's furthest atom, of La, moved 2.71 Å; less sure, for a rearranged joined cell and a rearranged bare slab)"], "bonding": "shortest distance across 2.64 Å (Ru–La, the film's atom first); contacts within 1.17 times their covalent radii and 0.7 Å of both atoms' shortest: Ru–La 26.7 per nm² at 2.64–3.28 Å, B–La 4.1 per nm² at 3.24–3.26 Å", "structure": {"cell_A": [[7.501, 0.0, 0.0], [-3.75, 6.496, 0.0], [0.0, 0.0, 34.56]], "symbols": "La La La La La La La La La La La La La La La La B B B Ru Ru Ru Ru Ru Ru Ru B B B Ru Ru Ru Ru Ru Ru Ru B B B Ru Ru Ru Ru Ru Ru Ru B B B Ru Ru Ru Ru Ru Ru Ru B B B Ru Ru Ru Ru Ru Ru Ru", "substrate_atoms": 16, "positions_from_the_learned_potential_A": [[0.0, 2.16, 6.78], [-3.74, 6.48, 9.55], [0.13, 1.97, 12.6], [5.99, 1.59, 15.94], [-1.87, 5.41, 6.78], [-1.86, 3.24, 9.55], [-1.65, 5.2, 12.28], [3.96, 4.66, 15.24], [3.75, 2.16, 6.78], [0.01, 6.48, 9.55], [3.91, 1.92, 12.53], [1.93, 1.55, 15.97], [1.88, 5.41, 6.78], [1.89, 3.24, 9.55], [2.07, 5.27, 12.18], [0.23, 4.94, 15.52], [2.28, 3.08, 27.78], [3.99, 6.02, 27.78], [5.69, 3.08, 27.78], [1.64, 1.08, 27.57], [6.33, 1.08, 27.57], [0.23, 3.52, 27.57], [0.23, 6.23, 26.88], [-2.05, 4.91, 26.96], [3.98, 2.37, 26.96], [2.52, 4.91, 26.96], [2.37, 0.65, 25.71], [5.59, 0.66, 25.71], [0.23, 4.37, 25.71], [1.64, 2.71, 25.43], [0.23, 0.27, 25.43], [-1.18, 2.71, 25.43], [3.98, 4.06, 24.62], [1.66, 5.4, 24.54], [-1.2, 5.4, 24.54], [3.98, 1.38, 24.54], [2.37, 3.13, 23.44], [3.99, 5.93, 23.44], [5.59, 3.13, 23.44], [1.62, 1.09, 23.05], [6.34, 1.1, 23.05], [0.24, 3.5, 23.05], [0.23, 6.22, 22.25], [-2.13, 4.86, 22.21], [3.98, 2.46, 22.21], [2.59, 4.86, 22.21], [2.36, 0.65, 21.11], [5.61, 0.65, 21.11], [0.24, 4.35, 21.12], [1.62, 2.7, 20.72], [0.23, 0.27, 20.74], [-1.15, 2.7, 20.72], [3.99, 4.06, 19.83], [1.64, 5.39, 19.87], [-1.17, 5.39, 19.87], [3.99, 1.36, 19.91], [2.32, 3.16, 18.7], [3.98, 5.96, 18.68], [5.65, 3.16, 18.7], [1.67, 1.06, 18.59], [6.3, 1.07, 18.58], [0.23, 3.53, 18.46], [0.24, 6.28, 17.7], [-2.11, 4.9, 17.47], [3.98, 2.48, 17.56], [2.57, 4.9, 17.47]], "relaxed_positions_A": [[0.0, 2.16, 6.78], [-3.74, 6.48, 9.55], [0.29, 2.04, 12.77], [5.98, 1.56, 16.05], [-1.87, 5.41, 6.78], [-1.86, 3.24, 9.55], [-1.56, 5.16, 12.36], [3.95, 4.64, 15.29], [3.75, 2.16, 6.78], [0.01, 6.48, 9.55], [4.0, 1.97, 12.77], [1.9, 1.56, 16.08], [1.88, 5.41, 6.78], [1.89, 3.24, 9.55], [2.09, 5.2, 12.34], [0.21, 4.9, 15.59], [2.29, 3.05, 27.9], [3.99, 5.99, 27.9], [5.69, 3.05, 27.9], [1.64, 1.05, 27.69], [6.33, 1.05, 27.68], [0.24, 3.49, 27.69], [0.24, 6.2, 27.0], [-2.05, 4.88, 27.08], [3.98, 2.34, 27.07], [2.52, 4.88, 27.08], [2.38, 0.62, 25.83], [5.59, 0.63, 25.82], [0.24, 4.34, 25.83], [1.65, 2.68, 25.54], [0.23, 0.24, 25.54], [-1.18, 2.68, 25.54], [3.98, 4.03, 24.74], [1.66, 5.37, 24.66], [-1.19, 5.37, 24.66], [3.98, 1.35, 24.66], [2.37, 3.1, 23.56], [3.99, 5.9, 23.56], [5.6, 3.1, 23.56], [1.62, 1.06, 23.17], [6.34, 1.07, 23.17], [0.24, 3.47, 23.17], [0.23, 6.2, 22.34], [-2.12, 4.83, 22.33], [3.98, 2.43, 22.34], [2.58, 4.84, 22.33], [2.36, 0.63, 21.21], [5.61, 0.63, 21.21], [0.24, 4.33, 21.23], [1.63, 2.69, 20.88], [0.23, 0.22, 20.88], [-1.16, 2.69, 20.88], [3.98, 4.05, 20.03], [1.64, 5.35, 19.99], [-1.18, 5.35, 19.99], [3.99, 1.36, 20.04], [2.31, 3.2, 18.85], [3.98, 5.94, 18.78], [5.64, 3.19, 18.84], [1.64, 1.08, 18.74], [6.33, 1.08, 18.72], [0.23, 3.48, 18.55], [0.23, 6.29, 17.83], [-2.1, 4.91, 17.57], [3.97, 2.51, 17.72], [2.56, 4.92, 17.56]], "largest_force_eV_per_A": 0.042}, "notes_on_the_results": {"warnings": ["The joined cell has rearranged, moving an atom of La in La by 2.5 Å, and another search could end elsewhere.", "Alone, the slab of La has rearranged, moving an atom of La by 2.1 Å. Its bare levels are that slab's, and the work is measured against it.", "In the joined cell, through much of the slab of La, some distances between neighbours have changed by about 0.4 Å beyond any strain, so it may no longer have the structure that is named."]}, "run_times": ["structure search with the learned potential PET-MAD and D3 (66 atoms): 160 s on 16 vCPUs (AMD EPYC).", "r²SCAN+rVV10 relaxation of a slab in our DFT code, 4 runs (50 to 66 atoms): 86 to 424 s each on 16 vCPUs (AMD EPYC).", "r²SCAN+rVV10 single point of a slab in our DFT code, 4 runs (50 to 66 atoms): 50 to 199 s each on 16 vCPUs (AMD EPYC, Intel Xeon).", "r²SCAN+rVV10 relaxation of a slab in our DFT code (16 atoms): 399 s on 16 vCPUs (AMD EPYC).", "r²SCAN+rVV10 single point of a slab in our DFT code (16 atoms): 78 s on 16 vCPUs (AMD EPYC)."]}